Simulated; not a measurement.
{"formula": "SrS3", "space_group": "P-42_1m", "property": "vacancy", "of": {"defect": "Sr vacancy", "charge": 0}, "method": {"name": "r²SCAN supercell, relaxed in a fixed cell", "program": "dft", "known_error": "In 25 pure metals the vacancy's energy was 0.3 eV from the measured one on average and up to 1.1 eV off, and five vacancies other than O's in compounds with a gap were 0.2 to 1.1 eV too low; no alloy or metallic compound was checked, and of magnetic compounds only two oxides, whose O vacancies were 0.3 and 0.9 eV too high."}, "notes": ["It is in a supercell of 64 atoms that repeats every 12.4 Å.", "In the compound the chemical potential of Sr is at most its element's, and wherever it is lower, the vacancy costs less by as much.", "This functional tends to spread holes that may really be localised, with a distortion and a deep level, and no starting structure was made to localise a single one.", "Only the neutral defect was calculated, though in a crystal with a gap a charged one may cost less.", "The remaining notes are on the crystal's structure and ground state.", "The gap in r²SCAN is typically 20 to 30% too narrow, by our tests."], "caution": "The crystal's structure or ground state is in some doubt; see the notes after the results.", "values": {"formation_energy_with_its_atom_put_in_its_element_eV": 6.49, "the_same_with_no_atom_moved_eV": 6.72, "element_as": "fcc Sr (space group Fm-3m, ferromagnetic in r²SCAN, unlike the real metal; the moments lower that metal by about 8 meV per Sr atom)", "change_of_net_moment_muB": null}, "structure": {"cell": {"a": 6.752, "c": 3.961}, "sites": [["Sr", "2a", 0, 0, 0], ["S", "2c", 0, 0.5, 0.1936], ["S", "4e", 0.1846, 0.6846, 0.4734]], "relaxed_in": "r²SCAN", "starting_structure": "a calculated one from the Materials Cloud three-dimensional crystals database, as copied in the data set Massive Atomic Diversity"}, "ground_state": {"method": "r²SCAN", "program": "dft", "energy_above_hull_meV_per_atom": 40, "magnetic_order": "none"}, "notes_on_the_results": {"notes": ["Relaxing moves the nearest atoms: 12 S by between 0.02 Å inwards and 0.08 Å outwards.", "It has a moment of 1.33 μB. This cell's electrons don't divide between the spins in whole numbers, as a lone defect's would, so its moment is unsure. The crystal's gap in r²SCAN is 1.87 eV, and the vacancy leaves 2.0 holes in the valence band or near it.", "A learned potential (PET-OMat) gave DFT its first guess, and found no other low minimum by pushing the atoms around this vacancy. Four further starting structures for DFT had a new bond between two of the vacancy's anions. Those gave no clearly lower form.", "The remaining notes are on the crystal's structure and ground state.", "Another structure of this formula, one from the Materials Project in space group Aea2, lies 7 meV per atom below the crystal."]}, "run_times": {"this_property": ["The learned potential PET-OMat, relaxations of a supercell with a vacancy (63 atoms, 1 defect position): 48 s on 16 vCPUs (AMD EPYC).", "r²SCAN relaxation in a fixed cell, 11 runs (4 k-points): from 12 s (63 atoms, 4 steps) to 48 s (63 atoms, 8 steps) on 16 vCPUs, summing to 4.9 min.", "r²SCAN single point, 12 runs (63 atoms, spin-polarised): from 13 s (4 k-points) to 85 s (16 k-points) on 16 vCPUs, summing to 6.5 min.", "r²SCAN single point, 2 runs (8 atoms): 9 s (32 k-points) and 13 s (128 k-points) on 4 vCPUs (Intel Xeon).", "Together these used 3.3 vCPU-hours.", "Its runs, timed or not, include those on the perfect crystal, but not any shared ones behind its element's energy."]}}